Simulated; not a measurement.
{"formula": "SrY", "space_group": "P4/nmm", "property": "orbital make-up of the electronic states", "method": {"name": "r²SCAN, with Löwdin's projections of the states", "program": "our DFT code", "known_error": "In our tests on 61 crystals, our DFT code and VASP agreed within 0.05 eV on a centre and 1 point on a share nine times in ten, but another choice of orbitals often changes a share by 10 to 60% of itself, and typically moves a centre by 0.1 eV, or by 0.3 for an early metal's d and 0.7 for a metal's p."}, "notes": ["Our DFT code projects the states on free atoms' orbitals, made orthogonal by Löwdin's method, and our own script averages over energy, so counts and shares are approximate.", "A shell's centre is the mean energy of the middle 80% of its filled states, over all its element's atoms, and its marks are the means around their 10% and 90% points. Its count includes its share of the bonds, so a formally empty shell has one too.", "Energies are from the Fermi level, and states are counted down to −17 eV. A shell may have gaps between its marks, so its centre is a mean and needn't be a level. Weight in a distant band can pull a mark far out, and the centre too.", "Densities of states are of both spins, and are converged to about 5%, except beside narrow peaks and in dips. Those at the Fermi level are averaged over about 0.1 eV, so beside a steep edge they take in its tail.", "The rest of the states lies in shells that aren't named, such as most elements' outer s, or in no orbital, as between the atoms. Most metals' empty p shells aren't projected on, so their neighbours' counts and shares take in part of that weight.", "The empty d shell of Sr is projected on for the shares, and not for the counts.", "The d shells of Sr and Y are wide enough to take in part of the neighbours' states, so their weight in the filled states and at the Fermi level can be too high.", "The remaining notes are on the crystal's structure and ground state.", "r²SCAN can give a metal moments that are too large, or that the real one lacks, and can choose the wrong order."], "caution": "The crystal's structure or ground state is in some doubt; see the notes after the results.", "structure": {"origin_choice": 2, "cell": {"a": 3.986, "c": 10.91}, "sites": [["Sr", "2c", 0.25, 0.25, 0.1559], ["Y", "2c", 0.25, 0.25, 0.5931]], "relaxed_in": "r²SCAN", "starting_structure": "a calculated one from the Alexandria database"}, "values": {"filled_shells": {"Y 4d": {"electrons_per_atom": 2.1, "centre_eV": -0.7, "lower_mark_eV": -1.6, "upper_mark_eV": -0.2}}, "states_at_the_fermi_level_per_eV_per_atom": 0.87, "mean_states_per_eV_per_atom_in_ranges_from_the_fermi_level": {"−1.5 to 0 eV": 1.1, "−0.3 to 0 eV": 1.22, "0 to 0.3 eV": 0.63, "0 to 1.5 eV": 1.64}, "shares_at_the_fermi_level_percent": {"Y 4d": 47, "Sr 4d": 37, "the rest": 16}, "states_at_the_fermi_level_per_eV_per_atom_of_its_element": {"Sr 4d": 0.65, "Y 4d": 0.81}}, "ground_state": {"method": "r²SCAN", "program": "our DFT code", "energy_above_hull_meV_per_atom": null, "magnetic_order": "ferromagnetic"}, "notes_on_the_results": {"notes": ["Within 1.5 eV of the Fermi level the density of states, per eV and atom and averaged over about 0.1 eV, is highest (2.22) at +1.05 eV.", "The remaining notes are on the crystal's structure and ground state.", "A distortion to a lower symmetry shifts atoms by up to 0.01 Å, which is averaged out in the structure that is given."]}, "run_times": {"this_property": ["Our DFT code, r²SCAN single point with density of states, 2 runs (4 atoms, 324 k-points, 1,734-point k-mesh for the density of states, spin-polarised): 4.0 to 4.6 min each on 4 vCPUs (Intel Xeon).", "Of these, the runs added for the analysis of the shells (methods run: r²SCAN) used 18 vCPU-minutes.", "Of these, the runs added for the analysis of the Fermi level (methods run: r²SCAN) used 16 vCPU-minutes.", "A calculation may also rest on runs that weren't added for it."]}}